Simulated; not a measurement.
{"formula": "NaLi2Sb", "space_group": "Fm-3m", "property": "elastic stiffness", "method": {"name": "r²SCAN, from the stresses under strains of about 1% with the atoms relaxed, at 0 K", "program": "dft", "known_error": "In our tests of r²SCAN on semiconductors and insulators without moments, the bulk modulus was typically 6% from the measured one (167 crystals), and the shear modulus 4%, mostly too high (57)."}, "notes": ["The constants are the independent ones, in Voigt's notation.", "The first three moduli are a polycrystal's, as Hill's means of Reuss's and Voigt's bounds, and they give the sound speeds and the Debye temperature. The hydrostatic bulk modulus is a single crystal's, in the limit of zero pressure. The minimum conductivity is Cahill's estimate of what vibrations alone would carry in the same solid fully disordered, at high temperature, and isn't the crystal's.", "An elastically stable crystal can still have unstable vibrations.", "The values leave out spin–orbit coupling.", "The remaining notes are on the crystal's structure and ground state.", "With spin–orbit coupling a gap in r²SCAN is usually too narrow, so it needn't be nearer the real one than the gap without."], "caution": "The crystal's structure or ground state is in some doubt; see the notes after the results.", "values": {"bulk_modulus_GPa": 30.9, "shear_modulus_GPa": 25.4, "young_modulus_GPa": 59.9, "poisson_ratio": 0.18, "elastically_stable": true, "elastic_constants_GPa": {"C11": 54.0, "C12": 19.4, "C44": 33.0}, "density_g_per_cm3": 3.34, "hydrostatic_bulk_modulus_GPa": 30.9, "bulk_modulus_bounds_GPa": [30.9, 30.9], "shear_modulus_bounds_GPa": [24.2, 26.7], "universal_anisotropy_index": 0.53, "bulk_over_shear_modulus": 1.22, "young_moduli_along_x_y_z_GPa": [43.7, 43.7, 43.7], "linear_compressibilities_along_x_y_z_per_TPa": [10.8, 10.8, 10.8], "longitudinal_sound_speed_km_per_s": 4.41, "transverse_sound_speed_km_per_s": 2.76, "mean_sound_speed_km_per_s": 3.04, "debye_temperature_K": 335, "minimum_lattice_thermal_conductivity_W_per_m_K": 0.76}, "structure": {"cell": {"a": 6.809}, "sites": [["Na", "4a", 0, 0, 0], ["Li", "8c", 0.25, 0.25, 0.25], ["Sb", "4b", 0.5, 0.5, 0.5]], "relaxed_in": "r²SCAN", "starting_structure": "a calculated one from the Materials Project"}, "ground_state": {"method": "r²SCAN", "program": "dft", "energy_above_hull_meV_per_atom": 0, "magnetic_order": "none"}, "notes_on_the_results": {"notes": ["The remaining notes are on the crystal's structure and ground state.", "Without spin–orbit coupling, a narrow gap in r²SCAN of a compound of Sb, Te, Hg or Tl can be too wide as well as too narrow."]}, "run_times": {"this_property": ["r²SCAN relaxation in a fixed cell for the elastic constants, 2 runs (4 atoms, 6×6×6 k-mesh, 3 steps): 7 to 8 s each on 4 vCPUs (AMD EPYC)."]}}